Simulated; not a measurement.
{"formula": "Au7P10I", "space_group": "P-62m", "property": "band gap", "method": {"name": "HSE06, without phonons or spin–orbit coupling, but for the values that name the coupling", "program": "dft", "known_error": "In our tests on 150 semiconductors to which it gave 1 to 4 eV, HSE06 missed the measured gap by 0.3 eV on average, and was up to about 1 eV too narrow in ionic ones."}, "notes": ["The change that spin–orbit coupling makes to the gap is from HSE06 made self-consistent with it.", "In our tests on 16 gaps under 4 eV, HSE06 with the coupling was 0.2 eV narrower than measured on average, and it can be 1 eV narrower in an ionic crystal.", "The remaining notes are on the crystal's structure and ground state.", "A real form can lie above another if it is made at high pressure or temperature. DFT can also misrank two forms, as r²SCAN puts rutile above anatase, and hcp Co above bcc."], "values": {"band_gap_eV": 1.05, "gap_type": "indirect", "valence_top_at": "L", "conduction_bottom_at": "M", "least_direct_gap_eV": 1.18, "least_direct_gap_at": "M", "band_gap_with_spin_orbit_eV": 0.98, "least_direct_gap_with_spin_orbit_eV": 1.07}, "structure": {"cell": {"a": 6.224, "c": 11.288}, "sites": [["Au", "2c", "1/3", "2/3", 0], ["Au", "2e", 0, 0, 0.2711], ["Au", "3g", 0.448, 0, 0.5], ["P", "4h", "1/3", "2/3", 0.2058], ["P", "6i", 0.3749, 0, 0.2967], ["I", "1a", 0, 0, 0]], "relaxed_in": "r²SCAN", "starting_structure": "a calculated one from the Materials Project"}, "ground_state": {"method": "r²SCAN", "program": "dft", "energy_above_hull_meV_per_atom": 15, "band_gap_eV": 0.71, "band_gap_with_spin_orbit_eV": 0.67, "magnetic_order": "none"}, "notes_on_the_results": {"notes": ["At their nearest, the two edges' k-points lie 0.28 Å⁻¹ apart.", "The remaining notes are on the crystal's structure and ground state.", "The crystal lies 15 meV per atom above another structure of this formula, a measured one (COD 2105398) in space group P-31m."]}, "run_times": {"this_property": ["HSE06 single point with band energies, 2 runs (18 atoms): 34 s (18 k-points, bands at 2 k-points) and 83 s (75 k-points, bands at 6 k-points) on 16 vCPUs (AMD EPYC).", "HSE06+SOC single point with band energies (18 atoms, 18 k-points, bands at 2 k-points): 1.9 min on 32 vCPUs (AMD EPYC).", "Together these used 92 vCPU-minutes."]}}